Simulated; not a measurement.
{"formula": "Li10Se4S", "space_group": "R-3m", "property": "relaxed structure and formation energy", "method": {"name": "r²SCAN", "program": "dft", "known_error": "On compounds other than oxides and halides in our tests, it missed measured formation enthalpies by 0.06 eV per atom and volumes by 1.6% on average. Its competing phases and elements may have used any of our builds. Put on one zero, their energies agreed within 0.13 meV per atom in nine of ten, but about one magnetic run in fifty ended in another state."}, "notes": ["A learned potential took the relaxation's first steps, and DFT finished it. No distortion of lower symmetry was looked for, except any that an order of spins or orbitals brings, so the crystal may be unstable against one.", "The hull is built from a list of measured and predicted phases of these elements, in the same method. Most of those were relaxed by a learned potential and then loosely by DFT, which in a few left the potential's cell as it was.", "A label such as Li1 counts that element's sites, in the structure's order.", "The formation energy is relative to bcc Li, trigonal Se and orthorhombic S₈.", "Our list of phases has no other structure of this formula, so none was compared.", "The gap in r²SCAN is typically 20 to 30% too narrow, by our tests."], "values": {"formation_energy_eV_per_atom": -1.442, "energy_above_hull_meV_per_atom": 4, "cohesive_energy_eV_per_atom": 3.36, "band_gap_eV": 3.47, "gap_is_direct": false, "least_direct_gap_eV": 4.09, "density_g_per_cm3": 2.66, "volume_Å3_per_atom": 17.36, "magnetic_order": "none", "dimensions_of_bonding": 3, "is_polar": false, "nearest_neighbours_Å": {"Li–S": 2.46, "Li–Se": 2.57}, "neighbours": {"Li1": "1 S at 2.46 Å and 3 Se at 2.58 Å [LiSSe₃ tetrahedron]", "Li2, Li3 and Li5": "4 Se at 2.57 to 2.60 Å [LiSe₄ tetrahedron]", "Li4": "3 S at 2.54 Å and 1 Se at 2.58 Å [LiS₃Se tetrahedron]", "Se1 and Se2": "8 Li at 2.57 to 2.60 Å [SeLi₈ cube]", "S": "8 Li (2 at 2.46 and 6 at 2.54 Å) [SLi₈ cube]"}, "shortest_distances_of_other_pairs_Å": {"Li–Li": 2.87}, "lowest_mixture_of_other_formulas": [{"formula": "Li2Se", "space_group": "Fm-3m", "share_of_atoms": 0.8, "formation_energy_eV_per_atom": -1.429, "structure_is_from": "the Materials Project"}, {"formula": "Li2S", "space_group": "Fm-3m", "share_of_atoms": 0.2, "formation_energy_eV_per_atom": -1.511, "structure_is_from": "the Materials Project"}], "energy_above_that_mixture_meV_per_atom": 4}, "structure": {"cell": {"a": 4.192, "c": 51.313}, "sites": [["Li", "6c", 0, 0, 0.0479], ["Li", "6c", 0, 0, 0.1499], ["Li", "6c", 0, 0, 0.2511], ["Li", "6c", 0, 0, 0.3484], ["Li", "6c", 0, 0, 0.4492], ["Se", "6c", 0, 0, 0.2005], ["Se", "6c", 0, 0, 0.3986], ["S", "3a", 0, 0, 0]], "relaxed_in": "r²SCAN", "before_relaxation": {"source": "a calculated one from the Alexandria database", "space_group": "R-3m", "cell": {"a": 4.218, "c": 51.642}, "sites": [["Li", "6c", 0, 0, 0.0478], ["Li", "6c", 0, 0, 0.15], ["Li", "6c", 0, 0, 0.2511], ["Li", "6c", 0, 0, 0.3484], ["Li", "6c", 0, 0, 0.4492], ["Se", "6c", 0, 0, 0.2005], ["Se", "6c", 0, 0, 0.3986], ["S", "3a", 0, 0, 0]]}}, "notes_on_the_results": {"notes": ["Through its 3 Se and 1 S, Li1 shares edges with 6 Li, and corners with 16 Li (Li–S/Se–Li 108 to 180°). Through their 4 Se, Li2, Li3 and Li5 each share edges with 6 Li, and corners with 16 Li (Li–Se–Li 109 to 180°). Through its 1 Se and 3 S, Li4 shares edges with 6 Li, and corners with 16 Li (Li–S/Se–Li 108 to 180°).", "The relaxed crystal is itself among the listed phases, one from Alexandria.", "No moments survive from a start with parallel spins.", "The band gap is indirect, from Γ to the zone-boundary point k = (0, 0.5, 1). The least direct gap lies at the zone-boundary point k = (0, 0.5, 1). Here k is in the reciprocal axes of the conventional cell."]}, "run_times": {"relaxation_and_ground_state": ["The learned potential PET-MAD, first guess at the structure, which DFT may not use (15 atoms): 9 s on 4 vCPUs (AMD EPYC).", "r²SCAN single point, 2 runs (15 atoms): 11 s (196 k-points) and 16 s (49 k-points, spin-polarised) on 4 vCPUs (Intel Xeon).", "r²SCAN relaxation (15 atoms, 49 k-points, 4 steps): 13 s on 4 vCPUs (Intel Xeon).", "r²SCAN single point with band energies, 2 runs (15 atoms, 49 k-points): 11 s (bands at 28 k-points) and 11 s (bands at 8 k-points) on 4 vCPUs (Intel Xeon).", "Together these used 4.7 vCPU-minutes."]}}